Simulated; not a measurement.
{"formula": "ZnIn2Te4", "space_group": "I-4", "property": "barrier to an ion's migration", "of": {"ion": "Zn", "charge": 2, "mechanism": "vacancy", "path": "the easiest that leads in all three directions"}, "method": {"name": "r²SCAN+rVV10 in a supercell, on paths from nudged elastic bands in the learned potential PET-MAD", "program": "The DFT code, with UPET 0.3.1 and ASE 3.30 for the paths", "known_error": "For doubly charged ions in crystals without moments we have compared only four barriers with measurements, which plain r²SCAN missed by 0.1 to 0.3 eV, three of them too low."}, "notes": ["The barrier is the least energy, above the lowest form of one isolated vacancy, at which the hops that were found join into one network in three directions. The energy to make the vacancy, its binding to other defects, and zero-point motion are left out.", "The supercell has 56 atoms and repeats every 12.3 Å, with the crystal's lattice held. The vacancy is made by removing Zn²⁺, against a uniform background charge, so no polaron goes with it.", "The potential's own figures and the size corrections come from structures that the learned potential PET-MAD relaxed and DFT didn't. The potential was trained on r²SCAN, and has no notion of charge.", "Each energy has its own size correction, for the strain between the defect and its periodic copies, which the potential finds in a cell of 280 atoms. By a sum over point charges, the charge's interaction with its copies makes the barrier too high by about 0.8 eV divided by the static permittivity, which wasn't calculated.", "The search follows a limited number of forms and hops, and can miss a lower path.", "Fixed settings of the search for hops, unless a run says otherwise: BFGS relaxes the defect's forms to 0.015 eV/Å or for 150 steps, whichever comes first. Each hop is first relaxed halfway along, in up to 5 of the roomiest ways past the atoms in between. Only hops that may bear on a barrier, and a few more, get a band, by one of those ways. Another way gets one only if its middle lies below that band's top, so a lower way can be missed. A band starts with 5 to 9 images between its ends, and has springs of 1 eV/Å² and the improved tangent. FIRE moves it to 0.3 eV/Å or for 25 steps, and then, with its top image climbing and looser limits for the others, to 0.04 eV/Å or for 80 steps. A band that passes a resting place is split there. A top image that hasn't settled is then moved on its own, by BFGS. A hop is given up if its ends relax to other places, if over 0.12 eV/Å is left on its top image, or if an atom jumps over 2.2 Å between images. In a larger cell BFGS relaxes each form and saddle to 0.01 eV/Å or for 110 steps, with a saddle kept from moving along its unstable mode, or along its band if none is found. It counts as lost there if its fastest atom's distance to one of its 4 nearest neighbours changes by over 0.3 Å. Any band still running 120 minutes into the search is stopped, and so is any relaxation at 180 minutes.", "Fixed settings of the denser bands in PET-MAD: up to 12 hops that still have no saddle, and may decide the easiest path or the barrier that was asked for, get such bands from two starts, and keep the lower. Those have 7 to 35 images between their ends, whatever number the run has set, and springs of 5 eV/Å². FIRE moves them whole for up to 250 steps, and only then do their top images climb, by BFGS. They are given up 220 minutes into the search, and in this potential the search's other two limits on time are 180 minutes longer than usual.", "Fixed settings of DFT's correction of a hop: it takes up to 10 quasi-Newton steps, which start from the potential's force constants and move no atom over 0.2 Å. They end once the next is predicted to change the energy by under 0.02 eV, or 0.06 after the last that is allowed, and that change is added. A saddle whose first forces reach 0.15 eV/Å (rms) is also tested by a step off it, if any step is left.", "The values leave out spin–orbit coupling.", "The remaining notes are on the crystal's structure and ground state.", "The gap in r²SCAN+rVV10 is typically 20 to 30% too narrow, by our tests.", "With spin–orbit coupling a gap in r²SCAN+rVV10 is usually too narrow, so it needn't be nearer the real one than the gap without."], "caution": "Some of these results are doubtful; see the notes after them.", "structure": {"cell": {"a": 6.157, "c": 12.335}, "sites": [["Zn", "2a", 0, 0, 0], ["In", "2b", 0, 0, 0.5], ["In", "2c", 0, 0.5, 0.25], ["Te", "8g", 0.2134, 0.2648, 0.8676]], "relaxed_in": "r²SCAN+rVV10", "starting_structure": "a calculated one from the Materials Project"}, "values": {"barrier_in_all_three_directions_eV": 1.62, "hops_calculated_in_DFT": [{"between": "two Zn sites", "length_Å": 7.55, "direction": "along ⟨111⟩", "saddle_above_the_lowest_form_eV": 1.62}], "neighbours_of_the_moving_ion": {"at_the_limiting_saddle": "3 Te at 2.55 to 2.75 Å, 1 more Te at 3.14 Å and 2 In at 3.35 to 3.74 Å", "nearest_other_atom_there": "Te at 3.43 Å", "nearest_Te_there_had_they_not_moved": "1.97 to 3.23 Å", "nearest_Te_when_it_is_on_its_lattice_site": "4 at 2.66 Å"}, "size_correction_in_the_barrier_eV": 0.01, "by_the_learned_potential_alone": {"barrier_in_all_three_directions_eV": 1.63, "energies_along_the_limiting_hop_without_size_correction_eV": [0.0, 0.9, 1.31, 1.1, 0.63, 0.4, 1.13, 1.62, 1.22, 0.35, 0.0], "limiting_hop_bows_by_Å": 2.1}}, "ground_state": {"method": "r²SCAN+rVV10", "program": "dft", "energy_above_hull_meV_per_atom": 0, "magnetic_order": "none"}, "notes_on_the_results": {"notes": ["As the potential relaxes it, the path of the 1.62 eV hop bows 2.1 Å, so there may be other ways between its ends, which weren't followed.", "In the potential, and before any correction for the cell's size, the limiting hop has a resting place on the way, 1.23 eV below the saddle.", "On the potential's vacancy and saddle, r²SCAN+rVV10 found forces of 0.09 eV/Å (rms). Relaxing them in r²SCAN+rVV10 moved atoms by up to 0.20 Å. That took 1 step for the vacancy and 1 step for the saddle.", "Of 3 candidate hops, the potential has a finished band for each. With no correction for the cell's size, it has the limiting hop's top at 1.62 eV. The lowest hops that this calculation left to the potential are one of 6.16 Å along a, with its top at 1.47 eV; one of 8.71 Å along ⟨110⟩, at 1.79 eV by a path that bows 3.6 Å.", "The easiest path, which crosses the crystal in the ab plane, takes 1.31 eV, by a calculation that rests partly on structures which only the potential relaxed.", "To the potential this lattice is squeezed, with a mean pressure of 0.6 GPa, which can shift its own values.", "In the supercell the potential has 1.47 eV for the saddle that limits its own easiest path, and on the same structures, with no atom moved, a second potential, PET-OMat, has 1.25 eV."]}, "run_times": {"this_property": ["The learned potential PET-MAD, relaxations and nudged elastic bands for a vacancy's hops, then single points of the smaller cell in PET-OMat (55 atoms, at least 3 paths, minima and saddles relaxed again with 279 atoms): 35 min on 16 vCPUs (AMD EPYC).", "The learned potential PET-MAD, finite-difference Hessian to precondition DFT's steps, 2 runs (55 atoms): 34 to 48 s each on 4 vCPUs (AMD EPYC).", "r²SCAN+rVV10 single point, 4 runs (55 atoms, 1 k-point, charged cell): 29 to 44 s each on 4 vCPUs (AMD EPYC), summing to 2.5 min.", "Together these used 9.5 vCPU-hours."]}}